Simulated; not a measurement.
{"formula": "Sr2Nb5O9", "space_group": "P4/mmm", "property": "vacancy", "of": {"defect": "Nb vacancy", "site": ["Nb", "2h", 0.5, 0.5, 0.3353], "charge": 0}, "method": {"name": "r²SCAN supercell, relaxed in a fixed cell", "program": "dft", "known_error": "In 25 pure metals the vacancy's energy was 0.3 eV from the measured one on average and up to 1.1 eV off; no alloy or metallic compound was checked, and of magnetic compounds only two oxides, whose O vacancies were 0.3 and 0.9 eV too high."}, "notes": ["It is in a supercell of 80 atoms that repeats every 9.3 Å.", "In the compound the chemical potential of Nb is at most its element's, and wherever it is lower, the vacancy costs less by as much.", "An element's sites are numbered in the order in which the structure lists them."], "structure": {"cell": {"a": 4.15, "c": 12.038}, "sites": [["Sr", "2g", 0, 0, 0.1697], ["Nb", "1c", 0.5, 0.5, 0], ["Nb", "2e", 0, 0.5, 0.5], ["Nb", "2h", 0.5, 0.5, 0.3353], ["O", "1b", 0, 0, 0.5], ["O", "2f", 0, 0.5, 0], ["O", "2h", 0.5, 0.5, 0.1612], ["O", "4i", 0, 0.5, 0.3226]], "relaxed_in": "r²SCAN", "starting_structure": "a measured one from the Crystallography Open Database"}, "values": {"formation_energy_with_its_atom_put_in_its_element_eV": 2.02, "the_same_with_no_atom_moved_eV": 4.17, "element_as": "bcc Nb (space group Im-3m)", "change_of_net_moment_muB": 0.0}, "ground_state": {"method": "r²SCAN", "program": "dft", "energy_above_hull_meV_per_atom": 17, "magnetic_order": "none"}, "notes_on_the_results": {"notes": ["Of the sites that DFT relaxed, the cheapest is Nb3.", "Relaxing moves the nearest atoms: 5 O by 0.10 Å outwards on average.", "A learned potential (PET-OMat) gave DFT its first guesses, and found no other low minimum by pushing the atoms around this vacancy. From the undistorted crystal, DFT reached the same energy. Also relaxed: Nb2, 0.22 eV higher (its largest move is O's 0.16 Å). A further site was relaxed only with that potential, which puts Nb1 higher, though it can misrank them."]}, "run_times": {"this_property": ["The learned potential PET-OMat, relaxations of a supercell with a vacancy (79 atoms, 3 defect positions): 55 s on 16 vCPUs (AMD EPYC).", "r²SCAN relaxation in a fixed cell, 4 runs (18 k-points): from 52 s (79 atoms, 5 steps) to 1.9 min (79 atoms, 9 steps) on 16 vCPUs (AMD EPYC), summing to 5.5 min.", "r²SCAN single point, 9 runs (79 atoms): from 34 s (18 k-points) to 5.8 min (160 k-points) on 16 vCPUs (AMD EPYC), summing to 15 min.", "r²SCAN single point, 2 runs (16 atoms): 16 s (90 k-points) and 3.9 min (800 k-points) on 4 vCPUs (Intel Xeon 6975P-C).", "Together these used 6.1 vCPU-hours.", "Its runs, timed or not, include those on the perfect crystal, but not any shared ones behind its element's energy."]}}